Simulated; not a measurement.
{"formula": "CrPt6Ga", "space_group": "P4/mmm", "property": "plasma frequency and Fermi velocity", "method": {"name": "r²SCAN", "program": "The DFT code and BoltzTraP2 26.3.1", "known_error": "In our tests on 28 metals, its plasma frequencies missed the measured ones by 13% in the median and were mostly too high, most of all in the magnets Fe and FeSn, at 1.7 and 2.6 times the measured."}, "notes": ["BoltzTraP2 interpolated the bands from 1085 irreducible k-points. The sums over the Fermi surface are at 300 K, without spin–orbit coupling. The plasma frequency is Drude's, unscreened. All electrons are taken to have one mean free path λ, which isn't calculated. Correlations that make electrons heavier are left out.", "These are the figures of the magnetic order that is given, and can change much with that order.", "The remaining notes are on the crystal's structure and ground state.", "r²SCAN puts the magnetic metals Cr, Fe and Co too low in energy beside many of their compounds, so one that has been made can seem unstable, most of all where that element is among its competing phases.", "r²SCAN can give a metal moments that are too large, or that the real one lacks, and can choose the wrong order."], "values": {"plasma_frequency_eV": 4.6, "rms_fermi_velocity_1e5_m_per_s": 3.17, "resistivity_times_mean_free_path_1e-16_ohm_m2": 8.65, "lowest_plasma_frequency_eV": 4.4, "highest_plasma_frequency_eV": 4.69, "resistivity_times_mean_free_path_along_best_axis_1e-16_ohm_m2": 8.32, "resistivity_times_mean_free_path_along_worst_axis_1e-16_ohm_m2": 9.38, "spin_polarisation_of_current_percent": -4}, "structure": {"cell": {"a": 3.909, "c": 7.792}, "sites": [["Cr", "1a", 0, 0, 0], ["Pt", "1c", 0.5, 0.5, 0], ["Pt", "1d", 0.5, 0.5, 0.5], ["Pt", "4i", 0, 0.5, 0.2492], ["Ga", "1b", 0, 0, 0.5]], "relaxed_in": "r²SCAN", "starting_structure": "a calculated one from the Alexandria database"}, "ground_state": {"method": "r²SCAN", "program": "dft", "energy_above_hull_meV_per_atom": 20, "magnetic_order": "ferromagnetic"}, "notes_on_the_results": {"notes": ["The plasma frequency is 4.69 eV in the ab plane and 4.40 along c, with a root mean square of 4.60.", "The resistivity times λ is 8.32 × 10⁻¹⁶ Ω m² in the ab plane and 9.38 along c, with a harmonic mean of 8.65.", "The mean plasma frequency is 3.19 eV for the majority spin and 3.31 eV for the minority spin, which add in squares. In these sums the two spins have 0.86 and 0.33 states per eV and atom, with root-mean-square velocities of 2.59 and 4.34 × 10⁵ m/s. With one relaxation time, the current's spin polarisation is 4%, in favour of the minority spin."]}, "run_times": {"this_property": ["r²SCAN single point with band energies, 8 runs (8 atoms, 784 k-points, spin-polarised): from 12 s (bands at 72 k-points) to 28 s (bands at 320 k-points) on 16 vCPUs (AMD EPYC), summing to 3.0 min.", "BoltzTraP2, band interpolation and Boltzmann transport, 4 runs (8 atoms, 18 bands): from 11 s (72 irreducible k-points) to 27 s (1,085 irreducible k-points) on 4 vCPUs (AMD EPYC), summing to 64 s.", "Together these used 52 vCPU-minutes."]}}